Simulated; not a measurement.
{"formula": "K2Zr(C2O4)3·2H2O", "space_group": "C2/c", "property": "Bader charges", "method": {"name": "r²SCAN+rVV10, with Bader's analysis of the density", "program": "our DFT code", "known_error": "In our tests on over 100 crystals, our DFT code's and VASP's mean charges of an element differed by 0.01 e in the median, and by about 0.3 e at most, in perchlorates, where our DFT code's match a calculation with all the electrons."}, "notes": ["A Bader charge is not an oxidation state: in a salt it's usually smaller, and in an alloy it also counts how the atoms share the space.", "Our own script averages the atoms' charges, and gives any maximum of the density on a bond between two like atoms of a non-metal or metalloid to those atoms.", "The remaining notes are on the crystal's structure and ground state.", "The gap in r²SCAN+rVV10 is typically 20 to 30% too narrow, by our tests."], "values": {"mean_charges_e": {"K": 0.89, "Zr": 2.73, "H": 0.62, "C": 1.75, "O": -1.25}, "mean_basin_volumes_Å3": {"K": 19.8, "Zr": 9.9, "H": 2.0, "C": 5.2, "O": 17.0}}, "structure": {"cell": {"a": 14.808, "b": 10.304, "c": 9.176, "beta": 101.8}, "sites": [["K", "8f", 0.2567, 0.0933, 0.1272], ["Zr", "4e", 0, 0.3217, 0.25], ["H", "8f", 0.0742, 0.2036, 0.9356], ["H", "8f", 0.1134, 0.1523, 0.8016], ["C", "8f", 0.0505, 0.4849, 1.0009], ["C", "8f", 0.0946, 0.1493, 0.5072], ["C", "8f", 0.1589, 0.1516, 0.3946], ["O", "8f", 0.023, 0.2221, 0.4667], ["O", "8f", 0.0812, 0.4723, 0.3918], ["O", "8f", 0.0928, 0.4204, 0.108], ["O", "8f", 0.1129, 0.0837, 0.6207], ["O", "8f", 0.1234, 0.2123, 0.2731], ["O", "8f", 0.13, 0.1996, 0.8951], ["O", "8f", 0.2348, 0.1003, 0.421]], "relaxed_in": "r²SCAN+rVV10", "starting_structure": "a calculated one from the Materials Cloud three-dimensional crystals database, as copied in the data set Massive Atomic Diversity"}, "ground_state": {"method": "r²SCAN+rVV10", "program": "our DFT code", "energy_above_hull_meV_per_atom": 57, "magnetic_order": "none"}, "notes_on_the_results": {"notes": ["The basins leave out 5% of the cell, where the density is under 0.001 electrons per bohr³."]}, "run_times": {"this_property": ["Our DFT code, r²SCAN+rVV10 single point with Bader charges (54 atoms, 60 k-points): 50 s on 16 vCPUs (AMD EPYC)."]}}